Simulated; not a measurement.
{"material": "amorphous SiO₂/largely crystalline HfO₂ with an oxide layer of Ba, at 3.6×10¹⁴ cations/cm²", "family": "thinner and thicker dipole layers between amorphous silica and largely crystalline hafnia", "design": {"dopant": "Ba", "codopant": null, "share": 50, "cations": 4}, "added_cations_1e14_per_cm2": {"Ba": 3.63}, "method": "Learned potentials made this structure. NEP89 quenched the two films, and PET-MAD relaxed them, and then, with every mass set to 25 u, melted the middle of the stack at 5000 K, held it at 3200 K for 4.5 ps, cooled it to 1400 K in 9 ps and then to 100 K, and relaxed it. r²SCAN at 500 eV (PAW, Γ point, dipole correction) then relaxed it for up to 12 steps, towards 0.12 eV/Å. Atoms tagged 0 stayed where the potentials put them, and those tagged 2 moved as one body. The undoped stacks' and crystalline oxides' values were calculated beforehand in the DFT code, with the same PAW files. A threshold shift is the vacuum step of a blank, which is the same stack with a layer of HfO₂, less this stack's. The blank's layer has as many cations as this one. What HSE06 adds to the blank is taken from a blank with eight. No cell was tested for whether bonds still join the silica to the hafnia.", "check_against_measurements": "At this dose the method failed its check. With La, Al and Y, mean shifts from the blank were 0.165 V off, where predicting no shift gives 0.166, though the three came out in the measured order. From the stack with no layer, which wasn't the check's zero, they were 0.05 V off. The measured values were interpolated or scaled from other doses, and the other elements and quantities are unchecked at this one. No measured shift was compared for Ba.", "limits": "There is no silicon channel, gate metal or fixed charge, and the layer was put at the interface by hand. The potentials have no explicit long-range electrostatics. PET-MAD's energies favour large dipoles more than r²SCAN's do, so it probably exaggerates differences between layers. The slab's free faces can set its gap. The melt's height is fixed by an assumed volume for each oxide, which the added thickness mostly repeats.", "note": "This is one small glass. Its step scatters from glass to glass by 0.6 to 1.2 V, depending on the layer, so only the mean of many is a prediction. A state's shares are as the DFT code divides it among the atoms, and another division would give other shares.", "zero_of_the_shifts": "The blank only adds HfO₂ to HfO₂, which should shift nothing, yet its vacuum step lies 0.21 ± 0.05 V from that of the stack with no layer, for an unknown cause. So the zero of these shifts is unsure by about that much, and those from the blank were mostly more negative than the measured ones.", "threshold_shift_of_all_cells_V": {"mean": -0.871, "standard_error": 0.087, "cells": 127, "mean_from_the_stack_with_no_layer": -0.658}, "r2SCAN": {"vacuum_step_hafnia_less_silica_eV": -2.289, "slab_gap_eV": 2.403, "highest_filled_state_shares": {"O": 0.92, "Si": 0.08, "Hf": 0.0, "Ba": 0.0}, "lowest_empty_state_shares": {"O": 0.4, "Si": 0.0, "Hf": 0.6, "Ba": 0.0}, "threshold_shift_V": 1.604, "largest_force_left_eV_per_angstrom": 0.109, "dopants": {"Ba": {"effective_coordination_number": 4.79, "oxygen_bond_angstrom": 2.706, "share_of_its_oxygens_on_Si": 0.68, "share_of_its_oxygens_on_Hf": 0.37}}, "Si_O_Si_bridges": 44, "oxygens_on_one_Si": 9, "O_O_bonds": 0}, "structure_from_the_learned_potentials": {"cell_angstrom": [10.5, 10.5, 28.0], "elements": "O O O Si O Si Si Si O O O O O O Si O Si Si O O O O O O Si O Si O O Si Si Si O Si O O O Si Si O O O O O O O O Si O O O Si O Si O O O O O O Si O Si O Si O Si O Si O Si O O O O O O O Hf O O O O O O Hf Hf Hf O Hf O Hf O O Hf O O O O O O O O O O Hf O O Hf O O O O Hf O Hf Hf O O O O Hf O Hf O O Hf O O O Hf Hf O O Hf Hf Hf Hf O Hf Hf O O Hf Ba Ba Ba O O O Ba O", "tags": "10100011111111100111100011000101010111110011101110101110000000100111000011211211212212221111122212121121122211221111222221211221111121222221222111111111", "positions_angstrom": [[5.904, 7.878, 11.414], [4.009, 0.845, 5.689], [1.954, 2.195, 14.596], [4.506, 9.771, 5.804], [3.148, 3.468, 6.156], [2.521, 4.906, 6.752], [3.386, 4.866, 9.727], [7.938, 3.147, 8.482], [5.158, 10.305, 12.289], [0.499, 6.306, 12.33], [8.853, 2.552, 17.247], [10.476, 9.533, 12.024], [1.961, 5.399, 10.53], [8.69, 7.52, 12.356], [3.568, 2.27, 14.707], [4.399, 2.02, 8.049], [7.486, 9.611, 5.995], [3.941, 2.468, 9.526], [4.074, 2.029, 13.151], [3.88, 1.253, 10.588], [7.676, 9.841, 11.874], [7.993, 0.663, 5.854], [10.472, 0.589, 6.238], [8.596, 8.468, 5.581], [6.161, 9.483, 11.307], [4.674, 3.803, 10.085], [9.773, 7.464, 6.137], [3.448, 8.718, 5.092], [9.188, 4.302, 8.266], [3.84, 0.772, 12.124], [3.411, 1.947, 6.751], [9.438, 6.118, 12.784], [0.634, 7.739, 5.247], [0.584, 2.315, 15.455], [2.069, 1.305, 7.409], [2.424, 0.043, 12.417], [2.304, 7.988, 11.926], [9.02, 8.922, 11.603], [1.482, 6.845, 11.109], [7.864, 3.194, 10.166], [2.666, 6.396, 6.044], [0.243, 10.16, 8.634], [9.021, 8.727, 9.988], [2.484, 3.233, 9.523], [9.232, 5.933, 14.346], [9.349, 5.873, 6.064], [5.927, 9.855, 9.75], [1.485, 9.225, 12.74], [0.86, 7.688, 9.886], [8.902, 1.745, 8.132], [6.719, 3.362, 7.588], [9.834, 4.478, 6.778], [4.186, 6.169, 10.428], [7.436, 4.38, 11.253], [8.962, 4.906, 11.764], [1.863, 9.152, 6.933], [10.144, 7.732, 7.714], [6.03, 9.548, 5.222], [9.42, 3.087, 5.972], [0.948, 4.583, 6.926], [9.185, 1.55, 6.532], [3.348, 5.159, 8.11], [5.658, 6.739, 10.228], [7.209, 9.273, 7.558], [2.166, 7.961, 5.818], [4.3, 1.076, 15.515], [10.33, 8.607, 9.04], [6.83, 5.656, 10.445], [1.078, 0.036, 7.294], [4.611, 9.432, 7.401], [5.838, 8.989, 8.356], [5.655, 7.423, 8.744], [1.034, 2.019, 17.026], [4.155, 7.431, 15.548], [1.662, 4.241, 22.855], [6.047, 2.421, 17.241], [8.248, 7.787, 19.103], [4.1, 0.732, 22.905], [9.762, 0.685, 17.375], [8.238, 4.531, 18.506], [1.697, 2.494, 20.898], [0.532, 4.161, 19.282], [1.66, 0.741, 22.852], [6.913, 7.735, 22.856], [0.755, 0.743, 19.171], [5.538, 4.235, 21.382], [0.29, 4.237, 21.38], [8.206, 5.984, 22.48], [2.765, 7.438, 18.347], [7.414, 2.631, 18.734], [5.86, 9.497, 17.157], [1.45, 5.917, 18.722], [3.638, 2.236, 18.249], [4.103, 4.234, 22.906], [5.538, 0.733, 21.383], [9.351, 0.736, 22.908], [2.759, 4.548, 18.019], [1.699, 9.485, 20.898], [8.493, 9.552, 17.129], [9.354, 4.236, 22.905], [7.337, 4.196, 15.53], [0.47, 9.373, 17.272], [9.669, 2.488, 21.09], [4.086, 3.665, 15.411], [8.06, 6.542, 16.884], [8.204, 9.483, 22.481], [9.674, 9.489, 21.092], [4.421, 2.483, 21.092], [7.149, 9.564, 18.782], [5.78, 4.195, 19.219], [6.948, 5.986, 20.896], [9.672, 5.986, 21.086], [3.377, 9.828, 17.843], [4.641, 4.007, 17.422], [5.704, 7.81, 19.201], [8.968, 4.623, 16.419], [8.203, 2.486, 22.482], [4.423, 9.482, 21.09], [6.949, 9.48, 20.899], [6.913, 4.238, 22.852], [1.662, 7.734, 22.849], [4.768, 0.728, 17.441], [1.699, 5.982, 20.893], [9.51, 7.827, 17.576], [0.4, 7.717, 19.267], [4.423, 5.983, 21.089], [0.287, 0.739, 21.382], [5.799, 0.658, 19.256], [1.287, 8.78, 14.226], [5.384, 5.926, 17.347], [1.73, 9.309, 18.77], [1.77, 2.628, 18.767], [9.354, 7.734, 22.902], [8.37, 0.773, 18.963], [0.29, 7.735, 21.377], [5.541, 7.733, 21.382], [2.954, 5.983, 22.478], [2.953, 2.485, 22.481], [4.103, 7.733, 22.906], [6.964, 6.093, 18.705], [2.954, 9.482, 22.48], [6.946, 2.484, 20.9], [6.91, 0.734, 22.852], [4.484, 7.92, 17.353], [0.159, 3.144, 10.243], [1.781, 6.489, 14.863], [7.022, 2.083, 14.309], [0.031, 3.815, 15.345], [9.967, 1.148, 15.31], [0.216, 6.152, 17.137], [6.323, 6.178, 14.432], [6.687, 3.932, 12.575]]}, "structure_after_r2SCAN": {"cell_angstrom": [10.5, 10.5, 28.0], "elements": "O O O Si O Si Si Si O O O O O O Si O Si Si O O O O O O Si O Si O O Si Si Si O Si O O O Si Si O O O O O O O O Si O O O Si O Si O O O O O O Si O Si O Si O Si O Si O Si O O O O O O O Hf O O O O O O Hf Hf Hf O Hf O Hf O O Hf O O O O O O O O O O Hf O O Hf O O O O Hf O Hf Hf O O O O Hf O Hf O O Hf O O O Hf Hf O O Hf Hf Hf Hf O Hf Hf O O Hf Ba Ba Ba O O O Ba O", "tags": "10100011111111100111100011000101010111110011101110101110000000100111000011211211212212221111122212121121122211221111222221211221111121222221222111111111", "positions_angstrom": [[5.853, 7.835, 11.395], [4.009, 0.845, 5.689], [1.674, 2.062, 14.186], [4.506, 9.771, 5.804], [3.148, 3.468, 6.156], [2.521, 4.906, 6.752], [3.35, 4.805, 9.712], [7.918, 3.137, 8.411], [5.125, 10.284, 12.234], [0.377, 6.211, 12.226], [8.592, 2.315, 16.883], [10.437, 9.4, 12.049], [1.927, 5.346, 10.503], [8.587, 7.431, 12.262], [3.281, 2.142, 14.414], [4.399, 2.02, 8.049], [7.486, 9.611, 5.995], [3.858, 2.406, 9.506], [3.915, 1.985, 12.911], [3.723, 1.096, 10.45], [7.645, 9.784, 11.881], [7.993, 0.663, 5.854], [10.472, 0.589, 6.238], [8.596, 8.468, 5.581], [6.141, 9.433, 11.287], [4.592, 3.712, 10.138], [9.773, 7.464, 6.137], [3.448, 8.718, 5.092], [9.188, 4.302, 8.266], [3.746, 0.643, 11.989], [3.411, 1.947, 6.751], [9.318, 6.028, 12.674], [0.634, 7.739, 5.247], [0.318, 2.095, 15.084], [2.069, 1.305, 7.409], [2.392, -0.132, 12.381], [2.253, 7.83, 11.98], [8.979, 8.853, 11.584], [1.425, 6.778, 11.07], [7.792, 3.131, 10.086], [2.666, 6.396, 6.044], [0.243, 10.16, 8.634], [9.005, 8.72, 9.966], [2.428, 3.208, 9.457], [9.085, 5.823, 14.23], [9.349, 5.873, 6.064], [5.928, 9.845, 9.746], [1.438, 9.085, 12.765], [0.864, 7.691, 9.873], [8.902, 1.745, 8.132], [6.729, 3.357, 7.492], [9.834, 4.478, 6.778], [4.161, 6.11, 10.414], [7.336, 4.305, 11.142], [8.851, 4.805, 11.689], [1.863, 9.152, 6.933], [10.144, 7.732, 7.714], [6.03, 9.548, 5.222], [9.42, 3.087, 5.972], [0.948, 4.583, 6.926], [9.185, 1.55, 6.532], [3.348, 5.159, 8.11], [5.618, 6.705, 10.192], [7.209, 9.273, 7.558], [2.166, 7.961, 5.818], [3.923, 0.909, 15.227], [10.325, 8.611, 9.032], [6.794, 5.624, 10.365], [1.078, 0.036, 7.294], [4.611, 9.432, 7.401], [5.838, 8.989, 8.356], [5.655, 7.423, 8.744], [0.796, 1.804, 16.645], [3.996, 7.248, 15.209], [1.417, 4.009, 22.49], [5.784, 2.197, 16.866], [8.003, 7.573, 18.753], [3.856, 0.5, 22.54], [9.516, 0.45, 17.002], [7.982, 4.296, 18.176], [1.452, 2.262, 20.534], [0.267, 3.924, 18.924], [1.416, 0.509, 22.487], [6.669, 7.503, 22.491], [0.498, 0.52, 18.798], [5.294, 4.003, 21.017], [0.046, 4.006, 21.015], [7.962, 5.752, 22.115], [2.454, 7.2, 17.862], [7.155, 2.389, 18.361], [5.613, 9.304, 16.799], [1.175, 5.683, 18.371], [3.392, 2.014, 17.954], [3.859, 4.002, 22.541], [5.294, 0.501, 21.018], [9.107, 0.505, 22.543], [2.487, 4.314, 17.685], [1.454, 9.254, 20.533], [8.23, 9.327, 16.755], [9.11, 4.004, 22.54], [7.076, 4.028, 15.25], [0.204, 9.147, 16.922], [9.425, 2.257, 20.725], [3.754, 3.526, 15.14], [7.764, 6.336, 16.568], [7.96, 9.252, 22.116], [9.43, 9.257, 20.727], [4.177, 2.252, 20.727], [6.905, 9.349, 18.416], [5.536, 3.953, 18.873], [6.704, 5.754, 20.532], [9.428, 5.754, 20.721], [3.154, 9.599, 17.578], [4.376, 3.79, 17.111], [5.455, 7.594, 18.846], [8.728, 4.429, 16.085], [7.959, 2.254, 22.118], [4.179, 9.251, 20.725], [6.705, 9.248, 20.534], [6.668, 4.006, 22.488], [1.418, 7.503, 22.484], [4.498, 0.515, 17.097], [1.455, 5.751, 20.528], [9.244, 7.603, 17.209], [0.142, 7.486, 18.91], [4.179, 5.752, 20.724], [0.043, 0.507, 21.017], [5.566, 0.453, 18.897], [1.232, 8.648, 14.248], [5.098, 5.706, 17.046], [1.46, 9.075, 18.398], [1.513, 2.404, 18.404], [9.11, 7.502, 22.537], [8.133, 0.538, 18.6], [0.046, 7.503, 21.012], [5.297, 7.501, 21.018], [2.71, 5.751, 22.113], [2.709, 2.253, 22.116], [3.859, 7.501, 22.541], [6.716, 5.862, 18.35], [2.71, 9.25, 22.115], [6.702, 2.252, 20.535], [6.666, 0.502, 22.488], [4.246, 7.716, 17.023], [0.101, 3.116, 10.234], [1.679, 6.265, 14.665], [6.814, 1.9, 14.041], [-0.28, 3.569, 14.958], [9.726, 0.906, 14.94], [-0.072, 5.897, 16.815], [6.121, 6.055, 14.119], [6.54, 3.854, 12.428]]}, "run_times": ["melt and quench of 2 cells with the learned potential PET-MAD, 64 runs (152 atoms): 2,449 to 5,325 s each on 4 vCPUs (AMD EPYC, Intel Xeon).", "r²SCAN relaxation, 127 runs (152 atoms): 85 to 1,193 s each on 16 vCPUs (AMD EPYC, Intel Xeon).", "HSE06 single point, 4 runs (152 atoms): 328 to 542 s each on 16 vCPUs (AMD EPYC)."]}